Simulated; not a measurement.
{"material": "WIr₃ on ZnO(0001)", "family": "contacts to zinc oxide and gallium oxide", "design": {"semiconductor": "ZnO", "face": "(0001)", "contact": "WIr3"}, "name": "WIr₃ on ZnO(0001)", "semiconductor": "ZnO", "semiconductor_face": "(0001)", "contact": "WIr3", "contact_structure": "relaxed from COD 1538094", "contact_space_group": "P6_3/mmc", "spin": "none, so any magnetic order is left out", "terminating_element": null, "segregated_element": null, "method": "Periodic cells of alternating semiconductor and contact, each with two interfaces and its own orientation of the contact, which takes the strain. The learned potential PET-MAD chose each cell's endings and arrangement. Our DFT code then relaxed all but the semiconductor's middle in r²SCAN (PAW, 480 eV). A barrier joins r²SCAN's Fermi level to the bulk's HSE06 band edges through the electrostatic potential in that middle, with spin–orbit coupling in the valence edge. It is the named face's, and the interface energy is the mean of that face's and the opposite one's. The interface energy is against the bulk semiconductor and the strained contact, whose strain energy is the learned potential's, at the chemical potentials given, which are in the middle of any range that is left free, and against the pure element for any added atoms. That with no reservoir has each cell at the potentials that favour it least, of those that the two crystals allow. A relaxation has settled once its forces are under 0.12 eV/Å and the next step promises under 0.03 eV, or once they are under 0.35 eV/Å and two steps have gained under 0.03 eV.", "check_against_measurements": {"summary": "This method failed its comparison with measurements on such contacts. Against published electron barriers of 28 contacts on ZnO and β-Ga₂O₃, it was 0.57 eV off (root mean square), and 0.28 eV too low on average. The difference between two contacts was 0.75 eV off, which is worse than the 0.25 eV of predicting none, as it makes barriers vary with the metal far more than measured ones do. Compounds and interface energies are unchecked. That comparison came before the search was made to favour stoichiometric faces, and a rerun of most of its cases was still worse than predicting none. The calculated gaps of ZnO and β-Ga₂O₃ are only 2.50 and 4.19 eV, against a measured 3.35 (as quoted in Allen's thesis, University of Canterbury, 2008) and 4.88 (as quoted by Mock et al., Physical Review B 96, 245205, 2017), so hole barriers are probably too low. So these values are this method's, and aren't known to be a real contact's.", "properties": {}}, "notes": ["with one cell, the barrier is that of the arrangement found, and another search could give a different one", "on this polar face the barrier is rough, as the potential's slope in the semiconductor's middle is followed in a straight line to the face", "every interface is clean and at 0 K; the search lets the outer 3 to 4 Å of each crystal mix, which for a reactive metal can take up most or all of the contact, as that may be only 11 Å thick", "the search is short and can miss the lowest arrangement, and the barriers have no image lowering or band bending", "the k-mesh is shifted to leave out the zone's centre, so states at a band's very edge aren't sampled; a negative barrier means that the Fermi level lies in the band, and its size is rough", "VASP supplied the band edges' small steps from the k-mesh to the true extrema, and the spin–orbit shift", "in choosing the cells, any more or less O than a stoichiometric face has was priced at whichever end of the semiconductor's range of chemical potentials favours it least", "the search could add or remove outer atoms, so the element that meets the contact needn't be the one that usually ends this face"], "caution": "Some of these results are doubtful; see the notes after them.", "electron_barrier_eV": -0.54, "hole_barrier_eV": 3.04, "hse06_band_gap_eV": 2.5, "interface_energy_J_per_m2": 2.39, "interface_energy_with_no_reservoir_J_per_m2": 2.39, "values_are": "means over the cells", "cells_without_a_result": 0, "barrier_standard_error_eV": 0.27, "barrier_standard_error_is": "from the 0.27 eV by which such a contact's cells usually scatter", "chemical_potentials_against_the_elements_eV": {"Zn": -1.64, "O": -1.64, "W": -0.73, "Ir": -0.24}, "cells": [{"contact_face": "(0001)", "contact_strains_percent": [1.8, 1.8], "area_angstrom2": 27.3, "formula": "Ir24O27W8Zn27", "electron_barrier_eV": -0.54, "hole_barrier_eV": 3.04, "interface_energy_J_per_m2": 2.39, "rough_electron_barrier_at_the_opposite_face_eV": 0.0, "k_mesh": [6, 6, 1], "largest_force_eV_per_angstrom": 0.069, "relaxation_settled": true, "thickest_mixed_layer_angstrom": 0.0, "contact_atoms": 32, "contact_atoms_over_3.6_angstrom_from_the_semiconductors": 24, "structure_from_the_learned_potential": {"lattice_angstrom": [[0.0, 5.61, 0.0], [-4.858, -2.805, 0.0], [-0.894, -3.221, 41.485]], "species": ["Ir", "W", "Ir", "Ir", "Ir", "Ir", "Ir", "W", "O", "O", "Zn", "O", "Zn", "Zn", "O", "O", "O", "Zn", "Zn", "Zn", "O", "O", "O", "Zn", "Zn", "Zn", "O", "O", "O", "Zn", "Zn", "Zn", "O", "O", "O", "Zn", "Zn", "Zn", "O", "O", "O", "Zn", "Zn", "Zn", "O", "O", "O", "Zn", "Zn", "Zn", "Zn", "O", "O", "O", "Zn", "Zn", "O", "O", "Zn", "Zn", "Zn", "O", "W", "Ir", "Ir", "Ir", "Ir", "Ir", "Ir", "W", "Ir", "Ir", "Ir", "W", "Ir", "Ir", "Ir", "W", "Ir", "Ir", "Ir", "W", "Ir", "Ir", "Ir", "W"], "cartesian_positions_angstrom": [[-2.334, 0.409, -15.055], [-2.383, 3.282, -14.997], [-4.824, 1.781, -15.007], [-4.783, -0.996, -14.987], [-3.147, 1.88, -12.986], [-3.158, -0.842, -12.86], [-0.854, 3.19, -12.86], [-0.604, 0.328, -12.816], [-0.27, 0.164, -10.879], [-1.466, 2.879, -10.748], [-3.173, 1.834, -10.346], [-3.232, -0.162, -10.721], [-1.633, 4.644, -9.997], [-4.844, -0.906, -9.982], [-3.244, 1.876, -8.344], [-1.611, 4.676, -8.071], [0.001, 1.864, -8.06], [-3.235, 0.054, -7.51], [-1.667, 2.778, -7.503], [-4.811, 2.775, -7.497], [-3.239, 0.015, -5.551], [0.01, -0.005, -5.541], [-1.631, 2.8, -5.547], [0.0, 1.872, -4.906], [-1.622, 4.675, -4.905], [-3.239, 1.869, -4.879], [0.0, 1.87, -2.929], [-1.619, 4.675, -2.929], [-3.239, 1.87, -2.929], [-3.239, 0.0, -2.296], [0.0, 0.0, -2.296], [-1.619, 2.805, -2.296], [-3.239, 0.0, -0.316], [0.0, 0.0, -0.316], [-1.619, 2.805, -0.316], [0.0, 1.87, 0.316], [-1.619, 4.675, 0.316], [-3.239, 1.87, 0.316], [0.0, 1.87, 2.296], [-1.619, 4.675, 2.296], [-3.239, 1.87, 2.296], [-3.239, 0.0, 2.929], [0.0, 0.0, 2.929], [-1.619, 2.805, 2.929], [-3.24, -0.0, 4.952], [-0.001, -0.0, 4.917], [-1.62, 2.804, 4.922], [-0.019, 1.856, 5.51], [-1.602, 4.665, 5.509], [-3.243, 1.89, 5.51], [-3.242, -0.001, 7.823], [-0.009, 1.854, 7.528], [-3.249, 1.882, 7.526], [-1.605, 4.676, 7.526], [-1.622, 2.804, 8.171], [-4.86, -2.807, 8.219], [-1.624, 2.806, 10.096], [-4.862, -2.81, 10.159], [-1.499, 4.578, 11.022], [-0.158, 1.805, 11.021], [-3.216, 2.029, 11.027], [-3.25, -0.004, 11.16], [-3.267, 0.004, 13.247], [-0.803, 4.132, 13.413], [-0.906, 1.412, 13.41], [-3.22, 2.859, 13.415], [-1.663, -0.027, 15.519], [-4.091, -1.378, 15.523], [-4.045, 1.403, 15.524], [-1.648, 2.806, 15.522], [-0.83, 4.206, 17.716], [-0.843, 1.398, 17.717], [-3.27, 2.814, 17.718], [-3.266, 0.001, 17.716], [-4.074, 1.403, 19.901], [-1.653, -0.001, 19.9], [-4.078, -1.4, 19.902], [-1.648, 2.805, 19.899], [-0.841, 4.208, 22.081], [-0.838, 1.404, 22.088], [-3.265, 2.809, 22.088], [-3.27, 0.003, 22.09], [-4.087, 1.404, 24.262], [-1.656, -0.009, 24.271], [-4.081, -1.392, 24.275], [-1.636, 2.812, 24.264]]}, "structure_relaxed_in_r2scan": {"lattice_angstrom": [[0.0, 5.61, 0.0], [-4.858, -2.805, 0.0], [-0.776, -3.256, 41.42]], "species": ["Ir", "W", "Ir", "Ir", "Ir", "Ir", "Ir", "W", "O", "O", "Zn", "O", "Zn", "Zn", "O", "O", "O", "Zn", "Zn", "Zn", "O", "O", "O", "Zn", "Zn", "Zn", "O", "O", "O", "Zn", "Zn", "Zn", "O", "O", "O", "Zn", "Zn", "Zn", "O", "O", "O", "Zn", "Zn", "Zn", "O", "O", "O", "Zn", "Zn", "Zn", "Zn", "O", "O", "O", "Zn", "Zn", "O", "O", "Zn", "Zn", "Zn", "O", "W", "Ir", "Ir", "Ir", "Ir", "Ir", "Ir", "W", "Ir", "Ir", "Ir", "W", "Ir", "Ir", "Ir", "W", "Ir", "Ir", "Ir", "W", "Ir", "Ir", "Ir", "W"], "cartesian_positions_angstrom": [[-2.472, 0.454, -15.038], [-2.499, 3.298, -14.951], [-4.96, 1.856, -15.03], [-4.914, -0.959, -14.972], [-3.302, 1.88, -12.976], [-3.289, -0.844, -12.853], [-0.937, 3.224, -12.857], [-0.778, 0.416, -12.814], [-0.6, 0.35, -10.93], [-1.314, 2.976, -10.762], [-2.954, 1.736, -10.478], [-3.222, -0.33, -10.748], [-1.614, 4.634, -9.927], [-4.814, -0.908, -9.934], [-3.174, 1.846, -8.409], [-1.559, 4.663, -8.01], [0.048, 1.84, -8.014], [-3.191, 0.055, -7.508], [-1.632, 2.75, -7.504], [-4.728, 2.741, -7.51], [-3.213, 0.008, -5.541], [0.044, -0.019, -5.541], [-1.608, 2.787, -5.538], [0.026, 1.859, -4.916], [-1.592, 4.667, -4.917], [-3.212, 1.86, -4.876], [0.0, 1.87, -2.929], [-1.619, 4.675, -2.929], [-3.239, 1.87, -2.929], [-3.239, 0.0, -2.296], [0.0, 0.0, -2.296], [-1.619, 2.805, -2.296], [-3.239, 0.0, -0.316], [0.0, 0.0, -0.316], [-1.619, 2.805, -0.316], [0.0, 1.87, 0.316], [-1.619, 4.675, 0.316], [-3.239, 1.87, 0.316], [0.0, 1.87, 2.296], [-1.619, 4.675, 2.296], [-3.239, 1.87, 2.296], [-3.239, 0.0, 2.929], [0.0, 0.0, 2.929], [-1.619, 2.805, 2.929], [-3.24, -0.002, 4.938], [-0.001, -0.002, 4.907], [-1.62, 2.803, 4.91], [-0.019, 1.856, 5.524], [-1.601, 4.664, 5.524], [-3.241, 1.89, 5.523], [-3.24, -0.004, 7.849], [-0.007, 1.857, 7.523], [-3.244, 1.876, 7.522], [-1.609, 4.67, 7.523], [-1.62, 2.801, 8.21], [-4.858, -2.809, 8.238], [-1.622, 2.797, 10.12], [-4.859, -2.812, 10.154], [-1.478, 4.568, 11.056], [-0.16, 1.787, 11.055], [-3.223, 2.035, 11.062], [-3.246, -0.005, 11.125], [-3.265, -0.013, 13.236], [-0.823, 4.189, 13.463], [-0.874, 1.414, 13.457], [-3.253, 2.849, 13.458], [-1.671, -0.001, 15.585], [-4.086, -1.371, 15.585], [-4.062, 1.402, 15.585], [-1.655, 2.811, 15.507], [-0.835, 4.221, 17.738], [-0.84, 1.398, 17.74], [-3.289, 2.823, 17.738], [-3.272, 0.011, 17.703], [-4.081, 1.413, 19.909], [-1.655, 0.006, 19.909], [-4.085, -1.392, 19.908], [-1.658, 2.808, 19.887], [-0.843, 4.209, 22.068], [-0.849, 1.403, 22.076], [-3.278, 2.81, 22.078], [-3.275, 0.008, 22.074], [-4.098, 1.41, 24.24], [-1.657, -0.016, 24.237], [-4.088, -1.393, 24.245], [-1.648, 2.816, 24.245]]}}], "notes_on_the_results": {"notes": ["at electron barriers under 0.37 eV the Fermi level is inside r²SCAN's own conduction band, whose electrons may hold the barrier up"]}, "run_times": ["structure search with the learned potential PET-MAD (86 atoms): 388 s on 16 vCPUs (AMD EPYC).", "r²SCAN relaxation in our DFT code (86 atoms): 263 s on 16 vCPUs (AMD EPYC).", "r²SCAN single point in our DFT code (86 atoms): 457 s on 16 vCPUs (Intel Xeon)."]}